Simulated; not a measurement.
{"film": "amorphous InGaZnO₄ (cooled at 3 K/ps)", "defect": "an oxygen vacancy", "method": "Plane-wave PAW DFT in VASP 6.6.1, with the potentials In_d, Ga_d_GW, Zn, O and H, at 450 eV, in a periodic amorphous cell of about 72 metal atoms, made self-consistent at the one k-point (¼, ¼, ¼). Each run begins with a rough one in PBEsol, which in a charged cell gives a BRMIX warning, as it starts from neutral atoms. Every run is a single point at a structure that r²SCAN relaxed in our DFT code, in a cell that a learned potential had quenched. A defect's structure is a minimum from a search about one site. It needn't be the lowest there, nor its charge the stable one. The cell has one defect for about 100 O, and a uniform background cancels any charge. Its O are matched to the perfect film's by the least movement, which also names any vacant site, and a distance from the defect is from the nearest of that site and its H. r²SCAN and LAK are meta-GGAs, and HSE06 is a screened hybrid. A quadrupole coupling, as NMR sees it, is C_Q = eQV_zz/h, where V_zz is the largest principal value in size of the electric field gradient at the nucleus, with the atoms at rest and no spin. η is that tensor's asymmetry, from 0 to 1, and near 1 the sign of C_Q means little. Q is 2.85783 for ²H, −25.58 for ¹⁷O, 772 for ¹¹⁵In, 107 for ⁷¹Ga and 122 for ⁶⁷Zn, in mb (Pyykkö, Mol. Phys. 116, 1328, 2018), the last good to 8%. The cores are frozen, so their polarisation is left out. The atoms described are any H, any hydroxyl's O, the nearest metal to any H on metal and, where electrons are trapped, the nearby metal or pair of metals whose spheres gain most s electrons in r²SCAN. Beside an H, those must also match the metals that hold the electrons in our DFT code. If that leaves no O or no metal, the most changed one is added, which is that within 4 Å whose 1s level the defect moves most, up or down. In, Ga and Zn count as bonded to O within 2.65, 2.35 and 2.5 Å, and to H within 2.45, 2.2 and 2.25, and H to O within 1.3.", "film's_making": "The film is modelled by 8 cubic, periodic and stoichiometric cells of 168 atoms, with no surface and no hydrogen of their own. A learned potential cooled each from a melt, at 3 K/ps from 1,900 to 700 K, at no pressure. r²SCAN relaxed the cells to zero pressure, though a cube keeps a shear stress of about 1 GPa, and aged them: it put a vacancy (neutral, and +2) or a proton at each O, or a hydride beside each metal atom, relaxed, undid that and relaxed again, and kept any form that was over 0.04 eV lower with no O–O or metal–metal bond. A wider search can still find lower ones. A sputtered or ALD film isn't made so, and its structure may differ.", "known_errors": "Against PySCF's r²SCAN with all electrons in 11 small molecules, the gradients at In, Ga and Zn were on average 10 to 12% too small with the usual potentials, and 2 to 4% with semicore ones, which free the next s and p shells. With either they were about 4% too small at O, and 3% too large at H. In four cells of amorphous InGaZnO₄, semicore potentials raised In's by 10%, Ga's by 9% and Zn's by 4%. No value here is corrected for that. In five defects' cells with the usual potentials, a cutoff of 600 eV or four k-points moved an element's in r²SCAN by under 1% on average. No larger cell was tried, and no second code has repeated a film.", "lab_check": "Against seven measured couplings of Zn, Ga and O in crystalline oxides and hydroxides, r²SCAN's median miss was 20%, which misses our bar of 15%, LAK's 20% and HSE06's 18%. r²SCAN's were 20 to 26% too small at three Ga, 43% at the one Zn, and up to 17% too large at three O. With semicore potentials, which we tried afterwards, its median miss was 18%. We found none at In or H, or in a film.", "series": "Quadrupole couplings: oxygen vacancies in amorphous InGaZnO₄ (cooled at 3 K/ps)", "cell": {"name": "cell 4, site 98", "atoms_with_no_defect": "In24 Ga24 Zn24 O96", "side_Å": 12.76, "film's_density_g/cm³": 5.88}, "charge": "+2", "metals_about_the_vacant_site_in_the_perfect_film": "In3", "atoms_within_4_Å_of_the_defect_or_described_below,_by_their_numbers_in_this_cell,_xyz_in_Å": "the vacant site: 0.00 0.00 0.00; O 105: 1.34 -0.69 1.67; In 1: 2.24 0.32 0.16; In 7: -1.48 2.08 0.27; O 97: -1.95 -1.12 1.34; O 82: -1.42 -1.29 -1.81; In 5: -0.21 -2.02 1.78; Ga 31: -2.53 -1.15 -0.37; O 94: -2.64 0.66 -0.81; O 161: -0.90 1.50 2.43; O 158: 2.00 1.69 -1.48; O 106: -0.91 2.13 -2.05; O 163: 2.43 -1.62 -1.10; Ga 42: -1.76 0.42 -2.55; O 80: 0.15 -3.23 -0.07; O 152: 2.17 2.12 1.43; O 91: 0.01 3.47 0.46; Ga 33: 0.82 2.23 2.68; Ga 41: 1.97 -3.26 -0.33; In 9: 0.90 1.74 -3.29; In 8: -0.58 -3.14 -2.35", "nuclei": [{"nucleus": "¹⁷O of atom 105", "is": "the most changed O within 4 Å", "neighbours_(and_how_many_O_each_metal_has)": "In at 2.02 Å (5 O), In at 2.05 Å (5 O), In at 2.17 Å (5 O)", "from_the_defect_Å": 2.24, "in_the_perfect_film": "In at 2.06 Å (6 O), In at 2.09 Å (5 O), In at 2.13 Å (6 O)", "moved_from_there_Å": 0.63, "in_the_perfect_film_in_r²SCAN": {"C_Q_MHz": 3.91, "η": 0.47}, "C_Q_MHz": {"r²SCAN": 5.81, "LAK": 5.43, "HSE06": 6.05}, "η": {"r²SCAN": 0.36, "LAK": 0.33, "HSE06": 0.38}}, {"nucleus": "¹¹⁵In of atom 7", "is": "the most changed metal within 4 Å", "neighbours": "O at 2.05, 2.07, 2.13, 2.30, 2.39 and 2.51 Å; nearest metal Zn at 2.94 Å", "from_the_defect_Å": 2.57, "in_the_perfect_film": "O at 2.05, 2.10, 2.10, 2.22, 2.42 and 2.43 Å; nearest metal Zn at 3.11 Å", "moved_from_there_Å": 0.52, "in_the_perfect_film_in_r²SCAN": {"C_Q_MHz": 304, "η": 0.59}, "C_Q_MHz": {"r²SCAN": 355, "LAK": 351, "HSE06": 374}, "η": {"r²SCAN": 0.94, "LAK": 0.95, "HSE06": 0.95}}], "other_atoms_within_4_Å": {"columns": "the atom (and its neighbours), its distance from the defect in Å, C_Q in MHz in the perfect film in r²SCAN, the same here in r²SCAN, LAK and HSE06, and η here in r²SCAN", "rows": ["In 1 (5 O, was 6 O) 2.27 -325 -230 -226 -243 0.90", "O 97 (InGaZn) 2.62 5.48 4.59 4.26 4.81 0.09", "O 82 (InGa2, was In2Ga2) 2.63 -2.10 4.11 3.72 4.39 0.49", "In 5 (5 O, was 6 O) 2.70 -358 -167 -166 -175 0.77", "Ga 31 (4 O) 2.80 27.4 24.5 24.4 25.4 0.56", "O 94 (InGa2Zn) 2.84 1.93 -1.57 -1.50 -1.68 0.23", "O 161 (In2Ga2) 2.99 -3.80 4.90 4.63 5.08 0.44", "O 158 (In3Zn) 3.01 -2.22 -2.86 -2.64 -3.06 0.56", "O 106 (In2Ga2) 3.10 2.67 -2.01 -1.97 -2.04 0.75", "O 163 (InGa2Zn) 3.12 3.52 3.18 3.02 3.33 0.64", "Ga 42 (5 O) 3.12 14.9 -7.5 -7.5 -7.7 0.79", "O 80 (In2GaZn) 3.23 2.57 2.77 2.65 2.89 0.68", "O 152 (In3Ga) 3.35 4.27 4.05 3.84 4.18 0.37", "O 91 (In2Ga) 3.50 5.08 4.77 4.51 4.97 0.37", "Ga 33 (4 O) 3.58 -15.0 -13.8 -14.0 -14.3 0.54", "Ga 41 (4 O) 3.82 16.6 14.6 14.7 15.1 0.92", "In 9 (5 O) 3.83 295 314 310 333 0.26", "In 8 (6 O) 3.96 246 288 287 302 0.18"]}, "run_times": ["r²SCAN ground state, with core levels and field gradients, in VASP, 2 runs (167 to 168 atoms): 423 to 926 s each on 16 vCPUs (AMD EPYC, Intel Xeon).", "LAK ground state, with core levels and field gradients, in VASP (167 atoms): 904 s on 16 vCPUs (AMD EPYC).", "HSE06 ground state, with core levels and field gradients, in VASP (167 atoms): 2,351 s on 16 vCPUs (Intel Xeon)."]}